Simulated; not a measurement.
{"formula": "Cu2GaAlSe2S2", "space_group": "C2", "property": "point defect", "of": {"defect": "Se vacancy"}, "method": {"name": "HSE06 supercell at one k-point, with the atoms held where r²SCAN left them after a search in PBEsol, and corrected for its size", "program": "VASP 6.6.1, with our DFT code for the band gap and the permittivities, and pydefect 0.10.1 for the correction", "known_error": "Seven anion vacancies' levels were 0.5 eV from measured ones on average."}, "notes": ["Charges from +2 to −2 were calculated, in a supercell of 48 atoms whose images lie 10.2 Å apart. There, at one mean-value k-point, away from Γ, VASP relaxed 13 defect structures with PBEsol, and then, with r²SCAN, the best at each charge that the defect held. A relaxation stops, often at its first step in the second functional, once it is predicted to gain under 4 meV more in the first or 8 meV in the second, and that gain is counted. One that runs out of steps may have up to 50 meV left. The size correction (after Kumagai and Oba) uses a static permittivity of 9.2 to 9.9 by axis.", "Only the nearest neighbours are listed, so longer bonds may be left out.", "The remaining notes are on the crystal's structure and ground state.", "r²SCAN puts Cu's and Ag's filled d levels too high, so such a compound's gap is typically 0.6 to 1.1 eV too narrow, and can close."], "caution": "Some of these results are doubtful; see the notes after them.", "structure": {"cell": {"a": 7.705, "b": 10.788, "c": 5.462, "beta": 135.1}, "sites": [["Cu", "2a", 0, 0, 0], ["Cu", "2b", 0, 0.2795, 0.5], ["Ga", "2a", 0, 0.5131, 0], ["Al", "2b", 0, 0.7711, 0.5], ["Se", "4c", 0.2442, 0.1417, 0.9971], ["S", "4c", 0.249, 0.8897, 0.5072]], "relaxed_in": "r²SCAN", "starting_structure": "a calculated one from the Materials Project"}, "values": {"host_band_gap_eV": 2.17, "stable_charges": [2, 0, -1, -2], "transition_levels": [{"charges": "+2/0", "above_valence_band_eV": 0.34, "below_conduction_band_eV": 1.83}, {"charges": "0/-1", "above_valence_band_eV": 1.61, "below_conduction_band_eV": 0.56}, {"charges": "-1/-2", "above_valence_band_eV": 1.83, "below_conduction_band_eV": 0.34}]}, "ground_state": {"method": "r²SCAN", "program": "our DFT code", "energy_above_hull_meV_per_atom": 30, "magnetic_order": "none"}, "notes_on_the_results": {"notes": ["VASP then ran HSE06 on five of the defect's structures and on the perfect cell, with the atoms held. Those are the states that were stable in r²SCAN or might become so, and the hybrid hasn't tested any other charge. The valence-band top is the perfect cell's highest level, moved by r²SCAN's step from its k-point to the true top, and the gap of 2.2 eV is HSE06's by our DFT code.", "As the Fermi level rises through the gap, the defect's charge goes from +2 to 0, then −1, then −2. (+2/0) lies 0.34 eV above the valence-band top and 1.83 eV below the conduction-band bottom. It takes more than one electron at once (negative U), and there the charge +1 lies 0.88 eV higher. (0/−1) lies 1.61 eV above the valence-band top and 0.56 eV below the conduction-band bottom. (−1/−2) lies 1.83 eV above the valence-band top and 0.34 eV below the conduction-band bottom.", "Counting from the valence-band top, the study from r²SCAN's energies, in the same gap, has (+2/0) at 0.40 eV; (0/−1) at 1.49 eV; (−1/−2) at 1.98 eV.", "At a charge of +2, its nearest Al (at first 2.39 Å away) moves about 0.9 Å outwards, its nearest Ga (at first 2.40 Å away) moves about 0.8 Å outwards, and its 2 nearest Cu (at first 2.43 Å away) move about 0.5 Å outwards. At a charge of 0, its nearest Al (at first 2.39 Å away) moves about 0.3 Å inwards, its nearest Ga (at first 2.40 Å away) moves about 0.6 Å inwards, and its 2 nearest Cu (at first 2.43 Å away) move about 0.45 Å outwards. At a charge of −1, with one unpaired electron and 58% of the atoms' spin on one Ga, two Cu and one Al, one Cu atom nearby moves 1.1 Å towards the site, and then has 1 Ga at 2.51 Å, 1 Cu at 2.54 Å, 2 S at 2.61 to 2.72 Å, 1 Se at 2.75 Å and 1 Al at 2.82 Å, while one other Cu atom moves 0.9 Å towards the site. At a charge of −2, its nearest Al (at first 2.39 Å away) moves about 0.4 Å inwards, its nearest Ga (at first 2.40 Å away) moves about 0.55 Å inwards, and its 2 nearest Cu (at first 2.43 Å away) move about 0.5 Å inwards.", "The charge −1 is stable by only 0.11 eV, which is within this method's error, so it may not be stable at all."]}, "run_times": {"this_property": ["Our DFT code, r²SCAN single point (8 atoms, 75 k-points): 11 s on 4 vCPUs (Intel Xeon 6975P-C).", "Our DFT code, HSE06 single point with band energies (8 atoms, 112 k-points, bands at 3 k-points): 2.0 min on 16 vCPUs (AMD EPYC).", "Our DFT code, r²SCAN single point with band energies (8 atoms, 128 k-points, bands at 4 k-points): 14 s on 4 vCPUs (AMD EPYC).", "Our DFT code, r²SCAN DFPT Γ-point phonons, permittivity and Born charges with their ground state (8 atoms, 128 k-points, further k-points of its own for the field's response): 93 s on 16 vCPUs (AMD EPYC).", "pydefect, finite-size charge corrections, 18 runs: 2 to 3 s each on 4 vCPUs, summing to 37 s.", "Its runs, timed or not, include those on the perfect crystal, and the semilocal search for the defect's structures."]}}